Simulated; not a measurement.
{"formula": "NbVMoRu", "space_group": "P4mm", "property": "optical response and colour of a metal", "method": {"name": "r²SCAN", "program": "dft", "known_error": "In our tests on 21 metals, its reflectance near 633 nm missed the measured one by 4 percentage points in the median, but by 19 to 28 in copper, TiN and AuAl₂, and in an earlier test by 38 in VN."}, "notes": ["The spectrum is that of independent particles, without local fields or spin–orbit coupling. The free electrons' damping isn't calculated, but taken as 0.1 eV. The transitions between bands are smeared by 0.1 eV, and their lifetimes, which would smooth peaks and dips, are left out.", "A reflectance is a flat surface's at normal incidence, and the colour is that of its mirror reflection in daylight. They and ε are means over polarisations. The film is free-standing and has that mean ε, and the sunlight is AM1.5G. The sphere is far smaller than the wavelength, and a value for a range is a mean over photon energy. The dip is the lowest clear local minimum from 390 to 750 nm, and its place is only rough.", "The lowest plasmon is taken as the first energy at which ε₁ rises through zero with an ε₂ under 2, or under 5 if that zero is sharp. The strongest peak of energy loss can lie far higher. Over 8 eV ε₁ often grazes zero, so the plasmon can be many eV wide, and another zero could have counted. Its energy hasn't been tested against measurement."], "structure": {"cell": {"a": 3.109, "c": 6.232}, "sites": [["Nb", "1a", 0, 0, 0], ["V", "1a", 0, 0, 0.4954], ["Mo", "1b", 0.5, 0.5, 0.2648], ["Ru", "1b", 0.5, 0.5, 0.7437]], "relaxed_in": "r²SCAN", "starting_structure": "a calculated one from the Alexandria database"}, "values": {"unscreened_plasma_energy_of_free_electrons_eV": 4.28, "least_unscreened_plasma_energy_over_polarisations_eV": 3.95, "polarisation_of_plasmon_and_onset": "across c", "lowest_plasmon_eV": 11.07, "interband_onset_eV": null, "reflectance_percent": {"450 nm": 59, "550 nm": 62, "633 nm": 63, "650 nm": 64}, "permittivity_at_633_nm": {"ε1": -2.2, "ε2": 35}, "dip_in_reflectance": {"wavelength_nm": 420, "reflectance_percent": 56}, "interband_ε2": {"0.5 eV": 82, "0.75 eV": 53, "1 eV": 56, "1.25 eV": 81, "1.5 eV": 50, "2 eV": 35, "3 eV": 25, "5 eV": 14}, "plasmonic_quality_−ε1/ε2_at_633_nm": 0.06, "colour_CIELAB": {"L*": 83, "a*": 0, "b*": 3, "C*": 3}, "sunlight_absorbed_by_an_opaque_piece_percent": 34, "daylight_through_a_10_nm_film_percent": 12, "width_of_hyperbolic_range_eV": 0.0, "absorption_of_a_small_sphere_in_water_um2_per_um3": {"400 to 700 nm": 9.0, "700 to 1350 nm": 2.5}, "mean_interband_ε2_from_800_to_2500_nm": 64}, "ground_state": {"method": "r²SCAN", "program": "dft", "energy_above_hull_meV_per_atom": 51, "magnetic_order": "none"}, "notes_on_the_results": {"notes": ["The free electrons' plasma energy is 4.28 eV (4.4 across c and 4.0 along c). The plasmon is given for light polarised across c, where the crystal conducts best. That polarisation's ε₁ first rises through zero at 0.74 eV, but with an ε₂ of 59 that is too damped to count as a plasmon. The lowest zero that is sharp, or has little loss, is the plasmon at 11.07 eV.", "Up to 8 eV, the mean ε₂ of the transitions between bands has a local peak of 86 at 1.2 eV. For light polarised across c, the ε₂ of the transitions between bands is already over 1 at 0.3 eV, the lowest energy that is looked at, so no onset is given. A clear window, in which it stays under 1 just above the plasmon, is looked for only where the plasmon lies under 5 eV.", "The absorption of a small sphere of it in water has no strong, clear peak between 0.5 and 5 eV, but rises to 31 μm² per μm³ by 5 eV. The sphere's plasmon needs ε₁ near −3.5 and a small ε₂.", "From 3.06 eV to 3.32 eV, ε₁ is negative for one polarisation and positive for another, and that is the widest of several such stretches. But to count as hyperbolic it has to be larger in size than ε₂ in both, and no such range is 0.05 eV wide. Within that stretch it comes nearest at 3.21 eV, where ε is −3.0 + 27i across c and 2.8 + 27i along c."]}, "run_times": {"this_property": ["r²SCAN single point with independent-particle optics (4 atoms, 968 k-points, 484-point k-mesh for the optics, 69 bands, k·p interpolation between the k-points): 58 s on 4 vCPUs (Intel Xeon)."]}}